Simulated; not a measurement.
{"formula": "LaIr2GeAs", "space_group": "P4/nmm", "property": "plasma frequency and Fermi velocity", "method": {"name": "r²SCAN", "program": "The DFT code and BoltzTraP2 26.3.1", "known_error": "In our tests on 28 metals, its plasma frequencies missed the measured ones by 13% in the median and were mostly too high, most of all in the magnets Fe and FeSn, at 1.7 and 2.6 times the measured."}, "notes": ["BoltzTraP2 interpolated the bands from 276 irreducible k-points. The sums over the Fermi surface are at 300 K, without spin–orbit coupling. The plasma frequency is Drude's, unscreened. All electrons are taken to have one mean free path λ, which isn't calculated. Correlations that make electrons heavier are left out."], "structure": {"origin_choice": 2, "cell": {"a": 4.364, "c": 9.859}, "sites": [["La", "2c", 0.25, 0.25, 0.259], ["Ir", "2a", 0.75, 0.25, 0], ["Ir", "2c", 0.25, 0.25, 0.6152], ["Ge", "2c", 0.25, 0.25, 0.8689], ["As", "2b", 0.75, 0.25, 0.5]], "relaxed_in": "r²SCAN", "starting_structure": "a calculated one from the Open Quantum Materials Database"}, "values": {"plasma_frequency_eV": 3.58, "rms_fermi_velocity_1e5_m_per_s": 5.18, "resistivity_times_mean_free_path_1e-16_ohm_m2": 20.8, "lowest_plasma_frequency_eV": 2.36, "highest_plasma_frequency_eV": 4.05, "resistivity_times_mean_free_path_along_best_axis_1e-16_ohm_m2": 16.3, "resistivity_times_mean_free_path_along_worst_axis_1e-16_ohm_m2": 46.3}, "ground_state": {"method": "r²SCAN", "program": "dft", "energy_above_hull_meV_per_atom": 0, "magnetic_order": "none"}, "notes_on_the_results": {"notes": ["The plasma frequency is 4.05 eV in the ab plane and 2.36 along c, with a root mean square of 3.58. On their own k-mesh, these sums have 0.34 states per eV and atom at the Fermi level.", "The resistivity times λ is 16.3 × 10⁻¹⁶ Ω m² in the ab plane and 46.3 along c, with a harmonic mean of 20.8."]}, "run_times": {"this_property": ["r²SCAN single point with band energies (10 atoms, 256 k-points, bands at 50 k-points): 25 s on 4 vCPUs (AMD EPYC).", "r²SCAN single point with band energies, 4 runs (10 atoms, 256 k-points): from 12 s (bands at 276 k-points) to 32 s (bands at 320 k-points) on 16 vCPUs (AMD EPYC), summing to 82 s.", "BoltzTraP2, band interpolation and Boltzmann transport, 3 runs (10 atoms, 5 bands): from 4 s (50 irreducible k-points) to 5 s (276 irreducible k-points) on 4 vCPUs (AMD EPYC), summing to 13 s.", "Together these used 24 vCPU-minutes."]}}